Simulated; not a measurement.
{"formula": "MgIrAsO6", "space_group": "P-31c", "property": "orbital make-up of the electronic states", "method": {"name": "r²SCAN, with Löwdin's projections of the states", "program": "our DFT code", "known_error": "In our tests on 61 crystals, our DFT code and VASP agreed within 0.05 eV on a centre and 1 point on a share nine times in ten, but another choice of orbitals often changes a share by 10 to 60% of itself, and typically moves a centre by 0.1 eV, or by 0.3 for an early metal's d and 0.7 for a metal's p."}, "notes": ["Our DFT code projects the states on free atoms' orbitals, made orthogonal by Löwdin's method, and our own script averages over energy, so counts and shares are approximate.", "A shell's centre is the mean energy of the middle 80% of its filled states, over all its element's atoms, and its marks are the means around their 10% and 90% points. Its count includes its share of the bonds, so a formally empty shell has one too.", "What a shell has below the lowest energy that is counted, as in the 2s bands of N, O and F, is left out, so its count can be short.", "Energies are from the Fermi level, and states are counted down to −12 eV, or −17 for As 4s. A shell may have gaps between its marks, so its centre is a mean and needn't be a level. Weight in a distant band can pull a mark far out, and the centre too.", "Densities of states are of both spins, and are converged to about 5%, except beside narrow peaks and in dips. Those at the Fermi level are averaged over about 0.1 eV, so beside a steep edge they take in its tail.", "The rest of the states lies in shells that aren't named, such as most elements' outer s, or in no orbital, as between the atoms. Most metals' empty p shells aren't projected on, so their neighbours' counts and shares take in part of that weight.", "These states are calculated without spin–orbit coupling, which would split Ir 5d.", "The remaining notes are on the crystal's structure and ground state.", "Without a U, r²SCAN can turn an insulating oxide or halide with moments into a metal.", "The magnetic orders were compared without spin–orbit coupling, which is strong on Ir, and can change which is lowest.", "r²SCAN can give a metal moments that are too large, or that the real one lacks, and can choose the wrong order."], "caution": "The crystal's structure or ground state is in some doubt; see the notes after the results.", "structure": {"cell": {"a": 4.971, "c": 8.856}, "sites": [["Mg", "2b", 0, 0, 0], ["Ir", "2c", "1/3", "2/3", 0.25], ["As", "2d", "2/3", "1/3", 0.25], ["O", "12i", 0.0172, 0.3614, 0.6364]], "relaxed_in": "r²SCAN", "starting_structure": "a calculated one from the Alexandria database"}, "values": {"filled_shells": {"Ir 5d": {"electrons_per_atom": 6.4, "centre_eV": -4.31, "lower_mark_eV": -7.8, "upper_mark_eV": -0.6}, "As 4s": {"electrons_per_atom": 0.7, "centre_eV": -10.31, "lower_mark_eV": -11.0, "upper_mark_eV": -4.1}, "As 4p": {"electrons_per_atom": 1.1, "centre_eV": -6.94, "lower_mark_eV": -8.1, "upper_mark_eV": -3.9}, "O 2p": {"electrons_per_atom": 4.9, "centre_eV": -4.31, "lower_mark_eV": -7.6, "upper_mark_eV": -1.7}}, "states_at_the_fermi_level_per_eV_per_atom": 0.12, "mean_states_per_eV_per_atom_in_ranges_from_the_fermi_level": {"−1.5 to 0 eV": 0.28, "−0.3 to 0 eV": 0.13, "0 to 0.3 eV": 0.37, "0 to 1.5 eV": 0.15}, "shares_at_the_fermi_level_percent": {"Ir 5d": 49, "O 2p": 47, "As 4s": 2, "As 4p": 1, "the rest": 2}, "states_at_the_fermi_level_per_eV_per_atom_of_its_element": {"Ir 5d": 0.51, "As 4s": 0.017, "As 4p": 0.008, "O 2p": 0.082}}, "ground_state": {"method": "r²SCAN", "program": "our DFT code", "energy_above_hull_meV_per_atom": 69, "magnetic_order": "antiferromagnetic"}, "notes_on_the_results": {"notes": ["Within 1.5 eV of the Fermi level the density of states, per eV and atom and averaged over about 0.1 eV, is highest (0.66) at −0.65 eV. It stays above half of that from −0.93 to −0.48 eV. Within 1.5 eV of the Fermi level it is lowest (0.000) at the upper end of that range.", "The remaining notes are on the crystal's structure and ground state.", "Spin–orbit coupling takes the ground state's density of states at the Fermi level from 0.12 to 0.07 per eV per atom.", "By the formula's charges, its Ir has four 5d electrons, and in an octahedron spin–orbit coupling usually leaves such an ion with no moment (J = 0). So the real crystal may well have no moments on Ir, and no order of them. In our tests K₂OsBr₆ and Ba₂YIrO₆ kept their moments even with the coupling, though both are really non-magnetic (Warzanowski et al., doi:10.1103/PhysRevB.108.125120, 2023; and Hammerath et al., arXiv:1707.06027, 2017)."]}, "run_times": {"this_property": ["Our DFT code, r²SCAN single point with density of states (18 atoms, 196 k-points, 1,800-point k-mesh for the density of states, spin-polarised): 63 s on 16 vCPUs (AMD EPYC)."]}}